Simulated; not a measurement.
{"title": "On fluorinated anatase TiO₂(101), with 10.3 F per nm², Si(CH₃)₄ hands one CH₃ to one Ti atom, and leaves with one of the surface's halogen atoms", "sort": "barrier of a ligand exchange", "process": "A model of a step in thermal atomic layer etching. Materials and reagents are varied systematically, so this pair needn't be a known or workable etch.", "equation": "F* + Si(CH₃)₄ → CH₃* + SiF(CH₃)₃", "notation": "A star marks what is bound to the surface. Each gas is the one written molecule, though some would condense or form dimers, as those of Al and Ga do strongly.", "surface": "fluorinated anatase TiO₂(101), with 10.3 F per nm². The reacting atom is one of the top Ti atoms, chosen for its bonds to F. It starts with 4 O and 2 F as neighbours, of which 1 F is terminal. Only paths that hand the ligand to that atom were searched.", "series": [{"series": "On fluorides and fluorinated surfaces, Si(CH₃)₄ hands one CH₃ to a metal atom, and leaves with one of the surface's halogen atoms", "what_changes": "the surface", "here": "fluorinated anatase TiO₂(101), with 10.3 F per nm²"}, {"series": "On fluorinated anatase TiO₂(101), with 10.3 F per nm², a reagent hands one CH₃ to one Ti atom, and leaves with one of the surface's halogen atoms", "what_changes": "the reagent", "here": "Si(CH₃)₄"}, {"series": "On fluorinated anatase TiO₂(101), with 10.3 F per nm², Si(CH₃)₃L hands one L to one Ti atom, and leaves with one of the surface's halogen atoms", "what_changes": "the ligand L", "here": "CH₃"}, {"series": "On fluorinated anatase TiO₂(101), with 10.3 F per nm², SiL₄ hands one L to one Ti atom, and leaves with one of the surface's halogen atoms", "what_changes": "the ligand L", "here": "CH₃"}], "method": {"slab": "The slab was cut from the bulk crystal, with 4 corrugated layers, of which the lowest is held. Some of the top layer's O were each exchanged for two F, at places that were sought with the learned potential PET-MAD and ranked in r²SCAN+rVV10. Its back has the same ending, which is held too. For this record DFT relaxed all but the 42 held atoms of the slab's 156 (Ti₄₈O₈₄F₂₄), in a periodic cell of 11.33 by 10.25 Å at 90° (1.16 nm²) that is 32.5 Å high.", "dft": "Plane-wave PAW DFT, with a cutoff of 570 eV (around which the plane waves fade out), a 2×2 mesh of k-points shifted from Γ by 0.5 and 0.5 of a step, Gaussian smearing of 0.02 eV and a dipole correction. Each gas is one molecule in a box, at the same cutoff. Structures were converged on r²SCAN+rVV10's own forces, to 0.03 eV/Å unless a doubt says otherwise, by our optimiser, in which a learned potential only chooses the next point. Each energy is then a single point with a search for lower electronic states, magnetic ones included. The values in HSE06-D3(BJ), rev-vdW-DF2 and RPBE are such single points on r²SCAN+rVV10's structures, and not those methods' own minima or saddles. RPBE has no dispersion term, so can put a state that dispersion binds, as it does a large adsorbed molecule, far too high.", "search": "Paths were searched with the potential PET-MAD (PET-MAD-S 1.6, learned from r²SCAN without spin), with D3(BJ) added. From 60 choices of reacting atoms it relaxed 224 poses with the bonds half made, tried to climb from 33 of them to saddles, and drove the bonds from 20 other starts, and found 29 paths, repeats included. The choices were of these sorts: Si goes to a terminal F of the same Ti atom; Si goes to a bridging F of the same Ti atom; Si goes to a terminal F that isn't bonded to that Ti atom; Si goes to a bridging F that isn't bonded to that Ti atom. 6 of the lowest paths were then tried in DFT. The record gives one that runs downhill from the gas if there is one, and otherwise the lowest, preferring those without side reactions. Each saddle has a negative curvature in DFT, and was followed down on both sides. A lower path, or another reaction altogether, may exist. Any barrier between the gas and the path's start wasn't searched for in DFT. Where a path's products lie above its saddle, it was ranked mostly by their energy in the potential. The potential also searched for deeper bound states, from about 30 starts in which the ligand had already passed. By the potential, none was deep enough for its rise to the products to exceed the path's largest.", "zero_point_terms": "They are harmonic, from the vibrations of 15 atoms at and around the reacting bonds, with all the others held. None is given for a value whose free molecule isn't wholly among those atoms.", "warnings": "The optimiser's points go through the program's interface for dynamics, which can warn of a trajectory's energy whenever the search jumps to an unrelated structure. A real change of electronic state at a given structure shows against its single point, and is then listed as a doubt."}, "known_errors": ["This sort missed our check against the temperatures at which chlorosilanes begin to exchange Cl for F on fluoride powders, which tests only an order. Over 14 cases, the path's highest point over the free reagent in r²SCAN+rVV10 put 16 of 22 like pairs (73%) in the measured order, where the mark was 75% and chance gives 50%. No other reagent or sort of surface was tested. Si(CH₃)₄, which doesn't react, lay above SiCl₄ on 5 of the 5 fluorides that have both values, where the mark was 5 of 6. No single step's measured barrier was found.", "A search with twice the effort and another seed led DFT to a highest saddle or a product over 0.1 eV lower in 8 of 28 repeated cases (by up to 1.19 eV), and to another sort of outcome in 3. On bare oxides alone, it found a lower one in 4 of 7. A finer k-mesh changed 14 cases' energies by 0.003 eV on average (0.4% of their mean size), and by at most 0.01.", "Molecules and crystals passed our check of the changes between like cases, against measured or tabulated enthalpies, which include the vibrations that these energies lack. r²SCAN+rVV10's mean errors, with their shares of the enthalpies' mean size, were 0.17 eV (5%) for 19 sublimations of halides, 0.10 eV (9%) for 13 gaseous dimers and adducts, 0.31 eV (33%) for 9 gas reactions that each exchange two to four F for Cl (half of it from InF₃ alone) and 0.33 eV (35%) for 4 reactions that form gaseous acetylacetonates. In the first two groups its values mostly lie above the enthalpies. On r²SCAN+rVV10's structures the four shares were 4, 8, 50 and 52% in HSE06-D3(BJ); 11, 10, 39 and 46% in rev-vdW-DF2; 43, 42, 41 and 53% in RPBE; 4, 5, 35 and 24% in ωB97M-V.", "Energies are electronic ones, extrapolated to no smearing, with no zero-point, thermal or entropy terms and no spin–orbit coupling. They hold for this slab and coverage, and the slab's size wasn't varied for this case."], "reacting_bonds": {"site_and_mechanism": "Si goes to a terminal F of the same Ti atom", "bonds_to_form": ["C158–Ti144", "Si157–F156"], "bonds_to_break": ["Si157–C158"], "bonds_free_to_break_or_stay": ["F156–Ti144"]}, "outcome": "One saddle was found on the path.", "values": [{"quantity": "barrier", "definition": "The energy of the saddle less that of the adsorbed complex. The path itself starts 0.07 eV above the latter, and no barrier between those two was calculated.", "eV": {"r²SCAN+rVV10": 1.99, "HSE06-D3(BJ)": 2.07, "rev-vdW-DF2": 2.0, "RPBE": 2.55}, "agreement": "The slab's 3 methods with dispersion span 0.08 eV, or 4% of r²SCAN+rVV10's value.", "zero_point_term_to_add_eV": {"r²SCAN+rVV10": -0.01}}, {"quantity": "saddle's energy from the gas", "definition": "The energy of the saddle less that of the reactants apart. It's negative where the saddle lies below the gas's level.", "eV": {"r²SCAN+rVV10": 1.63, "HSE06-D3(BJ)": 1.62, "rev-vdW-DF2": 1.71, "RPBE": 2.78}, "agreement": "The slab's 3 methods with dispersion agree on the sign, and span 0.09 eV, or 6% of r²SCAN+rVV10's value. RPBE, without dispersion, has the same sign as r²SCAN+rVV10."}, {"quantity": "reverse barrier", "definition": "The energy of the saddle less that of the path's end.", "eV": {"r²SCAN+rVV10": 1.7, "HSE06-D3(BJ)": 1.86, "rev-vdW-DF2": 1.64, "RPBE": 2.07}, "agreement": "The slab's 3 methods with dispersion span 0.22 eV, or 13% of r²SCAN+rVV10's value.", "zero_point_term_to_add_eV": {"r²SCAN+rVV10": 0.03}}, {"quantity": "largest rise", "definition": "Each method's own largest rise from one state to a later one, between the reactants and the products, among the states that it calculated. In r²SCAN+rVV10 it's from the adsorbed complex to the saddle.", "eV": {"r²SCAN+rVV10": 1.99, "HSE06-D3(BJ)": 2.07, "rev-vdW-DF2": 2.0, "RPBE": 2.78}, "agreement": "The slab's 3 methods with dispersion span 0.08 eV, or 4% of r²SCAN+rVV10's value.", "zero_point_term_to_add_eV": {"r²SCAN+rVV10": -0.01}}, {"quantity": "adsorption energy", "definition": "The energy of the adsorbed complex less that of the reactants apart. It's negative where the gas binds, before it reacts. Only places near the reacting sites were searched.", "eV": {"r²SCAN+rVV10": -0.35, "HSE06-D3(BJ)": -0.45, "rev-vdW-DF2": -0.29, "RPBE": 0.24}, "agreement": "The slab's 3 methods with dispersion agree on the sign, and span 0.16 eV, or 46% of r²SCAN+rVV10's value. RPBE, without dispersion, has the opposite sign to r²SCAN+rVV10."}, {"quantity": "reaction energy", "definition": "The energy of the products apart less that of the reactants apart. It's negative where the step releases energy. The surface after was relaxed from this path's end, and may not be in its lowest form.", "eV": {"r²SCAN+rVV10": 0.31, "HSE06-D3(BJ)": 0.2, "rev-vdW-DF2": 0.37, "RPBE": 0.52}, "agreement": "The slab's 3 methods with dispersion agree on the sign, and span 0.17 eV, or 55% of r²SCAN+rVV10's value. RPBE, without dispersion, has the same sign as r²SCAN+rVV10."}, {"quantity": "reaction energy before anything leaves", "definition": "The energy of the path's end less that of the reactants apart.", "eV": {"r²SCAN+rVV10": -0.07, "HSE06-D3(BJ)": -0.24, "rev-vdW-DF2": 0.07, "RPBE": 0.71}, "agreement": "The slab's 3 methods with dispersion disagree on the sign, and span 0.31 eV. RPBE, without dispersion, has the opposite sign to r²SCAN+rVV10."}, {"quantity": "desorption energy of what leaves", "definition": "The energy of the products apart less that of the path's end. It includes the surface's relaxation afterwards, and no barrier to it was searched for.", "eV": {"r²SCAN+rVV10": 0.37, "HSE06-D3(BJ)": 0.44, "rev-vdW-DF2": 0.3, "RPBE": -0.19}, "agreement": "The slab's 3 methods with dispersion agree on the sign, and span 0.14 eV, or 38% of r²SCAN+rVV10's value. RPBE, without dispersion, has the opposite sign to r²SCAN+rVV10."}], "rate_constants": {"about": "log₁₀ of rates in s⁻¹ over one saddle at one site, by harmonic transition-state theory. Each takes its method's energies, and r²SCAN+rVV10's quantum vibrations of the atoms that the zero-point terms cover, with those under 50 cm⁻¹ raised to that. The spread is that of the methods with dispersion. It isn't the whole error, since tunnelling, other paths, anharmonic motion and the other atoms' entropy are left out. None is given where a barrier is too low for the theory, or from a molecule that the method binds by under 3kT. They haven't been checked against measurements, and aren't rates of growth or etching.", "tables": [{"of": "From the adsorbed complex over the saddle. The molecule can desorb instead, so this doesn't rank gases by how readily they react.", "rates": [{"celsius": 150, "log10_per_second": {"r²SCAN+rVV10": -11.8, "HSE06-D3(BJ)": -12.7, "rev-vdW-DF2": -11.9, "RPBE": null}, "spread_in_decades": 0.9}, {"celsius": 250, "log10_per_second": {"r²SCAN+rVV10": -7.3, "HSE06-D3(BJ)": -8.1, "rev-vdW-DF2": -7.4, "RPBE": null}, "spread_in_decades": 0.8}, {"celsius": 350, "log10_per_second": {"r²SCAN+rVV10": -4.2, "HSE06-D3(BJ)": -4.9, "rev-vdW-DF2": -4.3, "RPBE": null}, "spread_in_decades": 0.7}]}, {"of": "Backwards from the path's end over the saddle. The molecule can desorb instead, so this doesn't rank gases by how readily they react.", "rates": [{"celsius": 150, "log10_per_second": {"r²SCAN+rVV10": -8.7, "HSE06-D3(BJ)": -10.7, "rev-vdW-DF2": -8.0, "RPBE": null}, "spread_in_decades": 2.7}, {"celsius": 250, "log10_per_second": {"r²SCAN+rVV10": -4.9, "HSE06-D3(BJ)": -6.4, "rev-vdW-DF2": -4.3, "RPBE": null}, "spread_in_decades": 2.1}, {"celsius": 350, "log10_per_second": {"r²SCAN+rVV10": -2.2, "HSE06-D3(BJ)": -3.5, "rev-vdW-DF2": -1.7, "RPBE": null}, "spread_in_decades": 1.8}]}]}, "states": {"about": "All of these are r²SCAN+rVV10's, unless a key names another method. An atom's number is its place in the cell, and a bonded neighbour is any atom within about 1.3 times the sum of the covalent radii, which at a saddle can be a mere contact. Energies count from the surface before the step, with any arriving gas far away. An imaginary wavenumber is from DFT's curvature along a direction that the optimiser's model gave, so its size is a lower limit. Stiff vibrations are the harmonic ones above 1300 cm⁻¹, of the atoms around the reacting bonds alone. A slab's gap and edges are those of the whole thin slab at its k-points, surface states and underside included, so they aren't the material's own. Those points omit Γ, so they can overstate even the slab's gap, and serve only to compare states. Where a molecule has no bound empty level, its LUMO is a state of its box. The dipole is the whole cell's, and is positive where its positive end is on top.", "in_order": [{"state": "the surface before the step", "is": "a minimum", "lengths_Å": {"F156–Ti144": 1.75}, "bonded_neighbours_Å": {"Ti144": "F156 1.75, F150 1.99, O138 1.93, O137 1.93, O131 1.97, O118 2.07", "F156": "Ti144 1.75"}, "bader_charges_e": {"Ti144": 2.42, "F156": -0.57}, "gap_eV": {"r²SCAN+rVV10": 2.98, "HSE06-D3(BJ)": 4.13}, "band_edges_from_the_vacuum_eV": {"r²SCAN+rVV10": {"highest_filled": -9.61, "lowest_empty": -6.63}, "HSE06-D3(BJ)": {"highest_filled": -10.48, "lowest_empty": -6.35}}, "dipole_e_Å": -0.02}, {"state": "the arriving gas", "is": "a molecule of SiC₄H₁₂", "lengths_Å": {"Si157–C158": 1.87}, "stiff_vibrations_per_cm": [1454, 1456, 3019, 3096, 3097], "bonded_neighbours_Å": {"Si157": "C166 1.87, C170 1.87, C158 1.87, C162 1.87", "C158": "H159 1.09, H161 1.09, H160 1.09, Si157 1.87"}, "bader_charges_e": {"Si157": 2.94, "C158": -0.72}, "homo_lumo_gap_eV": {"r²SCAN+rVV10": 7.08, "HSE06-D3(BJ)": 7.36}}, {"state": "the adsorbed complex", "is": "a minimum off the path, the lowest that was found with the gas whole, which may lie at another site", "energy_eV": -0.35, "lengths_Å": {"Si157–C158": 1.87, "H168–F150": 2.53, "H172–F150": 2.53}, "stiff_vibrations_per_cm": [1449, 1451, 3028, 3096, 3105], "bonded_neighbours_Å": {"F150": "Ti124 1.98, Ti144 1.98", "Si157": "C158 1.87, C162 1.87, C170 1.88, C166 1.88", "C158": "H159 1.09, H161 1.09, H160 1.09, Si157 1.87", "H168": "C166 1.09", "H172": "C170 1.09"}, "bader_charges_e": {"F150": -0.71, "Si157": 2.94, "C158": -0.73, "H168": -0.01, "H172": -0.01, "sum over the atoms from the gas": 0.03}, "gap_eV": {"r²SCAN+rVV10": 0.76, "HSE06-D3(BJ)": 1.66}, "dipole_e_Å": 0.04}, {"state": "the path's start", "is": "a minimum", "energy_eV": -0.28, "lengths_Å": {"C158–Ti144": 4.45, "Si157–F156": 3.69, "Si157–C158": 1.88, "F156–Ti144": 1.75}}, {"state": "the saddle", "is": "a saddle", "energy_eV": 1.63, "lengths_Å": {"C158–Ti144": 2.16, "Si157–F156": 2.23, "Si157–C158": 2.41, "F156–Ti144": 1.91}, "angles_deg": {"Si157–C158–Ti144": 106, "F156–Ti144–C158": 70, "C158–Si157–F156": 61, "Ti144–F156–Si157": 124}, "imaginary_wavenumber_per_cm": 135, "stiff_vibrations_per_cm": [1424, 1466, 2932, 3070, 3110], "bonded_neighbours_Å": {"Ti144": "O138 1.89, O137 2.07, O131 2.13, O118 2.20, F156 1.91, F150 2.00, C158 2.16", "F156": "Ti144 1.91, Si157 2.23", "Si157": "C162 1.84, C170 1.85, C166 1.86, C158 2.41, F156 2.23", "C158": "H160 1.09, H161 1.10, H159 1.10, Ti144 2.16, Si157 2.41"}, "bader_charges_e": {"Ti144": 2.29, "F156": -0.72, "Si157": 2.87, "C158": -0.36}, "gap_eV": {"r²SCAN+rVV10": 1.96, "HSE06-D3(BJ)": 2.95}, "dipole_e_Å": 1.12}, {"state": "the path's end", "is": "a minimum", "energy_eV": -0.07, "lengths_Å": {"C158–Ti144": 2.04, "Si157–F156": 1.62, "Si157–C158": 4.26, "F156–Ti144": 4.63}, "stiff_vibrations_per_cm": [1386, 1396, 3005, 3101, 3123], "bonded_neighbours_Å": {"Ti144": "O137 1.93, O138 1.93, O131 1.97, O118 2.10, C158 2.04, F150 2.05", "F156": "Si157 1.62", "Si157": "F156 1.62, C162 1.86, C170 1.86, C166 1.86", "C158": "H160 1.09, H161 1.09, H159 1.10, Ti144 2.04"}, "bader_charges_e": {"Ti144": 2.24, "F156": -0.88, "Si157": 3.06, "C158": -0.42}, "gap_eV": {"r²SCAN+rVV10": 1.47, "HSE06-D3(BJ)": 2.46}, "dipole_e_Å": 0.44}, {"state": "the surface after the step", "is": "a minimum", "lengths_Å": {"C158–Ti144": 2.05}, "stiff_vibrations_per_cm": [1385, 1400, 3007, 3102, 3126], "bonded_neighbours_Å": {"Ti144": "O138 1.93, O137 1.93, O131 1.96, O118 2.10, F150 2.04, C158 2.05", "C158": "H160 1.09, H161 1.09, H159 1.10, Ti144 2.05"}, "bader_charges_e": {"Ti144": 2.25, "C158": -0.41}, "gap_eV": {"r²SCAN+rVV10": 1.63, "HSE06-D3(BJ)": 2.69}, "band_edges_from_the_vacuum_eV": {"r²SCAN+rVV10": {"highest_filled": -7.94, "lowest_empty": -6.31}, "HSE06-D3(BJ)": {"highest_filled": -8.69, "lowest_empty": -6.0}}, "dipole_e_Å": 0.19}, {"state": "the leaving gas", "is": "a molecule of SiC₃H₉F", "lengths_Å": {"Si157–F156": 1.61}, "bonded_neighbours_Å": {"F156": "Si157 1.61", "Si157": "F156 1.61, C170 1.86, C162 1.86, C166 1.86"}, "bader_charges_e": {"F156": -0.88, "Si157": 3.06}, "homo_lumo_gap_eV": {"r²SCAN+rVV10": 7.31, "HSE06-D3(BJ)": 7.63}}]}, "structures": {"about": "Positions in Å of the reacting groups and the atoms that hold them, with the vacuum along +z. The minima and saddles are r²SCAN+rVV10's. The slab is periodic in its plane, so two bonded atoms may be printed a cell apart.", "the path's start": "O118 7.54 7.32 17.61; O131 7.54 4.39 18.50; O137 9.43 5.88 19.04; O138 5.65 5.88 19.05; Ti144 7.55 6.17 19.32; F150 7.56 8.07 19.91; F156 7.56 5.74 21.02; Si157 5.85 6.67 24.15; C158 5.41 7.91 22.82; H159 5.87 7.65 21.86; H160 4.33 7.97 22.67; H161 5.76 8.91 23.08; C162 5.28 4.95 23.66; H163 4.20 4.92 23.50; H164 5.76 4.63 22.73; H165 5.53 4.22 24.43; C166 5.01 7.17 25.75; H167 5.33 8.17 26.07; H168 3.92 7.19 25.63; H169 5.24 6.47 26.56; C170 7.71 6.66 24.41; H171 8.23 6.36 23.50; H172 8.08 7.65 24.69; H173 7.99 5.96 25.20", "the saddle": "O118 7.46 7.34 17.65; O131 7.51 4.37 18.50; O137 9.41 5.92 19.01; O138 5.64 5.87 19.04; Ti144 7.43 6.22 19.55; F150 7.92 8.13 19.89; F156 7.98 5.04 20.94; Si157 7.30 5.22 23.06; C158 6.49 6.79 21.42; H159 5.95 5.86 21.65; H160 5.79 7.61 21.55; H161 7.41 7.03 21.97; C162 6.66 3.50 22.82; H163 5.67 3.49 22.37; H164 7.32 2.90 22.21; H165 6.57 3.05 23.81; C166 6.28 6.09 24.36; H167 6.57 7.13 24.49; H168 5.21 6.05 24.14; H169 6.44 5.57 25.31; C170 9.10 5.45 23.40; H171 9.71 4.76 22.83; H172 9.44 6.46 23.17; H173 9.26 5.29 24.47", "the path's end": "O118 7.54 7.36 17.59; O131 7.54 4.32 18.56; O137 9.43 5.85 19.05; O138 5.65 5.86 19.04; Ti144 7.54 6.14 19.30; F150 7.56 8.11 19.89; F156 8.36 2.87 22.47; Si157 9.53 2.89 23.59; C158 7.51 5.87 21.33; H159 7.48 4.79 21.50; H160 6.62 6.35 21.75; H161 8.41 6.30 21.76; C162 9.21 1.44 24.72; H163 8.27 1.55 25.25; H164 9.17 0.52 24.14; H165 10.01 1.34 25.46; C166 9.39 4.52 24.47; H167 9.66 5.34 23.81; H168 8.37 4.69 24.83; H169 10.05 4.55 25.34; C170 11.17 2.75 22.73; H171 11.32 1.75 22.31; H172 11.24 3.48 21.93; H173 11.99 2.94 23.42"}, "run_times": ["search for a molecule's low forms with the learned potential OrbMol-v2, 2 runs (14 to 17 atoms): 22 to 34 s each on 8 vCPUs (AMD EPYC).", "search for the step's paths with the learned potential PET-MAD and D3(BJ) (173 atoms): 10,152 s on 16 vCPUs (AMD EPYC).", "r²SCAN+rVV10 relaxation, with the learned potential PET-MAD choosing the steps, 7 runs (156 to 173 atoms): 142 to 1,571 s each on 16 vCPUs (AMD EPYC, Intel Xeon).", "r²SCAN+rVV10 single point, with a search for lower electronic states, 10 runs (156 to 173 atoms): 575 to 1,769 s each on 16 vCPUs (AMD EPYC, Intel Xeon).", "r²SCAN+rVV10 relaxation of a molecule in the DFT code, with the learned potential PET-MAD choosing the steps, 3 runs (14 to 17 atoms): 24 to 57 s each on 8 vCPUs (AMD EPYC, Intel Xeon).", "r²SCAN+rVV10 single point of a molecule in the DFT code, with a search for lower electronic states, 5 runs (14 to 17 atoms): 28 to 65 s each on 8 vCPUs (AMD EPYC).", "r²SCAN+rVV10 search for saddles and their ends in the DFT code, with the learned potential PET-MAD choosing the steps (173 atoms): 7,973 s on 16 vCPUs (Intel Xeon).", "rev-vdW-DF2 single point of a molecule in the DFT code, with a search for lower electronic states, 4 runs (14 to 17 atoms): 20 to 57 s each on 8 vCPUs (AMD EPYC, Intel Xeon).", "RPBE single point of a molecule in the DFT code, with a search for lower electronic states, 4 runs (14 to 17 atoms): 11 to 24 s each on 8 vCPUs (AMD EPYC).", "HSE06-D3(BJ) single point of a molecule in the DFT code, with a search for lower electronic states, 3 runs (14 to 17 atoms): 30 to 85 s each on 8 vCPUs (AMD EPYC, Intel Xeon).", "rev-vdW-DF2 single point, with a search for lower electronic states, 3 runs (156 to 159 atoms): 165 to 296 s each on 16 vCPUs (AMD EPYC, Intel Xeon).", "RPBE single point, with a search for lower electronic states, 3 runs (156 to 159 atoms): 154 to 280 s each on 16 vCPUs (AMD EPYC).", "HSE06-D3(BJ) single point, with a search for lower electronic states, 3 runs (156 to 159 atoms): 40 to 53 s each on one H200.", "rev-vdW-DF2 single points on 4 structures in the DFT code, with a search for lower electronic states (173 atoms): 1,043 s on 16 vCPUs (AMD EPYC).", "RPBE single points on 4 structures in the DFT code, with a search for lower electronic states (173 atoms): 5,172 s on 16 vCPUs (Intel Xeon).", "HSE06-D3(BJ) single points on 4 structures in the DFT code, with a search for lower electronic states (173 atoms): 15,062 s on 32 vCPUs (Intel Xeon).", "r²SCAN+rVV10 force constants by finite differences in the DFT code, 5 runs (156 to 173 atoms): 1,756 to 10,643 s each on 16 vCPUs (AMD EPYC, Intel Xeon).", "r²SCAN+rVV10 force constants by finite differences in the DFT code, 2 runs (14 to 17 atoms): 214 to 375 s each on 8 vCPUs (AMD EPYC, Intel Xeon).", "search for bound states with the learned potential PET-MAD and D3(BJ) (173 atoms): 500 s on 16 vCPUs (AMD EPYC).", "ωB97M-V single point, with a search for lower electronic states, 2 runs (156 to 159 atoms): 125 to 174 s each on one H200.", "search for low forms with the learned potential PET-MAD and D3(BJ) (159 atoms): 1,476 s on 16 vCPUs (AMD EPYC).", "r²SCAN+rVV10 relaxation of a molecule in the DFT code, with the learned potential OrbMol-v2 choosing the steps, 2 runs (14 to 17 atoms): 19 to 21 s each on 16 vCPUs (AMD EPYC).", "HSE06-D3(BJ) single point of a molecule in the DFT code, with a search for lower electronic states (17 atoms): 10 s on one H200.", "ωB97M-V single point of a molecule in the DFT code, with a search for lower electronic states, 2 runs (14 to 17 atoms): 18 s each on one H200.", "a run of the DFT code that needed more memory (14 atoms): 55 s on 8 vCPUs (AMD EPYC)."]}